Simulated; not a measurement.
{"formula": "AlN", "space_group": "F-43m", "property": "relaxed structure and ground state", "method": {"name": "LAK", "program": "VASP 6.6.1", "in_general": "The crystal is relaxed with density functional theory in VASP, a plane-wave PAW code, using LAK, a meta-GGA functional, with spin. DFT starts from a learned potential's guess (PET-MAD or PET-OMat) where that lies near the starting structure, and from the starting structure too where the guess goes far. A few collinear magnetic orders are tried wherever a moment survives, and the relaxation keeps the starting symmetry unless such an order lowers it. All this is at 0 K, for perfectly ordered crystals, without zero-point energy, spin–orbit coupling, a Hubbard U or long-range dispersion forces. VASP gives the energies, forces and stresses, and our own optimiser moves the atoms and the cell, with the stress corrected for the finite cutoff."}, "structure": {"cell": {"a": 4.379}, "sites": [["Al", "4a", 0, 0, 0], ["N", "4c", 0.25, 0.25, 0.25]], "relaxed_in": "LAK", "starting_structure": "a calculated one from the Materials Cloud three-dimensional crystals database, as copied in the data set Massive Atomic Diversity", "before_relaxation": {"space_group": "F-43m", "cell": {"a": 4.378}, "sites": [["Al", "4a", 0, 0, 0], ["N", "4c", 0.25, 0.25, 0.25]]}}, "values": {"volume_Å3_per_atom": 10.5, "density_g_per_cm3": 3.24, "formation_energy_eV_per_atom": -1.531, "band_gap_eV": 4.37, "least_direct_gap_eV": 5.27, "magnetic_order": "none"}, "notes_on_the_results": {"notes": ["Relaxed AlN: space group F-43m, 2 atoms in the primitive cell, 10.50 Å³ per atom, 3.24 g/cm³", "Neighbours: Al has 4 N at 1.90 Å [AlN₄ tetrahedron]. N has 4 Al at 1.90 Å. The shortest Al–Al distance is 3.10 Å.", "Formation energy: −1.531 eV per atom, from fcc Al (space group Fm-3m) and N₂ molecules.", "Magnetism: no moments survive from a start with parallel spins.", "Band gap (LAK): 4.37 eV, indirect, from Γ to X. The least direct gap is 5.27 eV, at Γ."]}, "run_times": {"this_calculation": ["VASP, LAK single point, 2 runs (2 atoms): 17 s (10×10×10 k-mesh) and 19 s (6×6×6 k-mesh, spin-polarised, light settings) on 4 vCPUs (AMD EPYC).", "The learned potential PET-OMat, finite-difference Hessian to precondition DFT's relaxation (2 atoms): 7 s on 4 vCPUs (AMD EPYC).", "VASP, LAK relaxation (2 atoms, 6×6×6 k-mesh, 3 steps): 32 s on 4 vCPUs (AMD EPYC).", "VASP, LAK single point with band energies (2 atoms, 432 k-points, bands at 120 k-points): 56 s on 4 vCPUs (AMD EPYC).", "Together these used 8.7 vCPU-minutes."]}}